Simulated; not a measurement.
{"fragment": "SiOC(CF3)(CHC(CF3)(O))", "formula": "SiC5HO2F6", "face": "Ir(211)", "about": "Part of a network of reactions for the thermal atomic layer deposition of Ir on itself. The slab was cut from the crystal at rev-vdW-DF2's lattice (a = 3.859 Å), and is 8.5 Å thick, with its lowest 50% of atoms held. It has (111) terraces three atoms wide, between (100) steps. In rev-vdW-DF2's tests of this slab with Cl, CO and an adatom, a finer k-mesh than the energies' moved an energy of adsorption by up to 0.008 eV (0.4%), a wider cell (where the site was the same) by 0.009 eV (0.5%), and more held layers by 0.02 eV (1.2%), where the percentages are of those energies' mean size.", "method": "Plane-wave PAW DFT. rev-vdW-DF2 made the structures and vibrations, from starts that learned potentials proposed, and r²SCAN+rVV10, optB88-vdW and RPBE are single points on those structures. optB88-vdW is close kin to rev-vdW-DF2, so their agreement shows little, and RPBE has no dispersion, so it binds large fragments too weakly. A star marks what is adsorbed. Each fragment is alone in its cell on a clean face, where a film that grows is crowded and rough. Energies are electronic, with no zero-point energy unless they say so. The slab is Ir120, with its lowest 60 atoms held, in a cell of 1.82 nm² by 25 Å, with a dipole correction. Its k-mesh is 2×2 shifted for structures and 2×2 shifted for energies, which are extrapolated from a Gaussian smearing of 0.2 eV. Each energy had a search for lower electronic states. rev-vdW-DF2's also tested for a magnet, and the other methods have spin only where it found one. Free molecules and solids were relaxed in rev-vdW-DF2 too, in cells and meshes of their own, and each method has one cutoff for them and the slab. Atoms count as bonded within 1.22 times the sum of their covalent radii plus 0.1 Å, and hollows of different stacking aren't told apart. Wavenumbers are with the slab held still, so by the reduced mass the stretch of a bond to one of its atoms is too low, by up to about half where that atom is much the lighter.", "search": "The learned potential PET-MAD relaxed 112 starts, which were made by docking it at random sites. It then tried 96 changes to the lowest. Another learned potential relaxed 144 more starts. DFT relaxed 4 of the proposed structures.", "known_errors": ["Against 9 binding energies of H, O and small molecules on Ru, Rh and Ir, derived from measurements, the mean absolute error was 0.33 eV (29% of the mean size) in rev-vdW-DF2, 0.49 (43%) in r²SCAN+rVV10, 0.33 (29%) in optB88-vdW and 0.29 (25%) in RPBE. In rev-vdW-DF2, all of them were too strong. RPBE's error is mostly that of NH₃ and two alkanes, which it binds too weakly or not at all. In rev-vdW-DF2, 7 differences between them of over 0.2 eV (0.61 on average) were 25% off, and 100% had the right sign. So rev-vdW-DF2 missed our pass mark (0.2 eV and 25%, with differences under 50% off and 85% right in sign). Trends between faces are barely tested. No measured case had a halogen, a precursor or a large ligand, or was on Mo or a compound.", "A random 75 early fragments were searched again, about three times as hard and from another seed. In rev-vdW-DF2 that found a state over 0.1 eV lower (3% of a mean formation energy) in 6 of them, by at most 0.8 eV. The larger ones among them had had about 50 to 65 starts on PET-MAD, where later ones have 112."], "first_starts_that_became_something_else_on_PET-MAD": {"cyclo[C(CF3)(CHC(CF3)(O))OSi]*": 30, "cyclo[C(CF3)CHC(CF3)OSiO]*": 7, "hfac* + Si*": 6, "SiOC(CF2)(CHC(CF3)(O))* + F*": 3, "others": 10}, "formation_energy_eV": {"reaction": "2 H2O(g) + 5 CH4(g) + SiH4(g) + 6 HF(g) → SiOC(CF3)(CHC(CF3)(O))* + 16.5 H2(g)", "rev-vdW-DF2": 4.92, "r²SCAN+rVV10": 4.89, "optB88-vdW": 4.84, "RPBE": 8.67, "range": "3.83 eV, 66% of their mean size (0.08 eV without RPBE)", "signs": "agree"}, "in_rev-vdW-DF2": {"bonded": "O to 1 Ir; C to 1 Ir (×3); Si to 5 Ir", "bonds_to_the_slab_Å": {"O1–Ir(s)": [2.0], "C2–Ir(s)": [2.17], "C3–Ir(s)": [2.21], "C5–Ir(s)": [2.14], "Si7–Ir(s)": [2.38, 2.4, 2.49, 2.5, 2.92]}, "own_bonds_Å": {"O1–C2": 1.35, "C2–C3": 1.45, "C3–C5": 1.52, "C5–O6": 1.44, "O6–Si7": 1.68, "C5–C8": 1.57, "C8–F9": 1.36, "C8–F10": 1.34, "C8–F11": 1.35, "C2–C12": 1.53, "C12–F13": 1.35, "C12–F14": 1.36, "C12–F15": 1.35}, "bader_charge_e": 0.14, "bader_charges_e": {"O1": -0.94, "C2": 0.55, "C3": -0.08, "C5": 0.37, "O6": -1.27, "Si7": 1.66, "C8": 1.75, "F9": -0.64, "F10": -0.65, "F11": -0.61, "C12": 1.77, "F13": -0.61, "F14": -0.63, "F15": -0.63}, "work_function_eV": {"clean": 5.53, "with_it": 5.83}, "d_band_centre_of_the_bonded_atoms_when_clean_eV": -2.06, "largest_move_of_a_slab_atom_Å": 0.2, "wavenumbers_cm-1": "47 49 57 63 76 86 125 172 190 218 228 233 259 269 300 336 353 384 433 452 472 494 512 538 556 594 653 675 696 755 790 823 876 920 996 1047 1072 1086 1101 1113 1151 1199 1218 1336 3061", "poses_and_their_eV_above_it_on_the_structures_mesh": [["O to 1 Ir; C to 1 Ir (×3); Si to 5 Ir", 0.0], ["O to 1 Ir; C to 1 Ir (×3); Si to 5 Ir", 0.11], ["O to 2 Ir; C to 1 Ir (×3); Si to 5 Ir", 0.29]], "structure_Å": "O1 0.00 0.00 1.90; C2 -0.15 -1.33 2.07; C3 -1.43 -2.00 1.90; H4 -1.55 -2.96 2.41; C5 -2.73 -1.30 1.56; O6 -3.87 -2.15 1.80; Si7 -5.05 -1.95 0.61; C8 -3.08 -0.09 2.50; F9 -4.36 0.33 2.27; F10 -2.31 1.01 2.43; F11 -3.03 -0.53 3.78; C12 0.87 -1.90 3.06; F13 0.67 -1.36 4.28; F14 0.76 -3.24 3.19; F15 2.13 -1.61 2.68; Ir(s) -0.53 0.57 0.06; Ir(s) -0.18 -2.24 0.10; Ir(s) -2.49 -1.18 -0.56; Ir(s) -4.36 -3.09 -1.39; Ir(s) -4.93 -0.36 -1.32; Ir(s) -7.20 -0.85 0.04; Ir(s) -6.69 -3.57 0.01"}, "run_times": ["a search for a fragment's poses with the learned potential PET-MAD (135 atoms): 1,168 s on 16 vCPUs (AMD EPYC).", "relaxations with a learned potential, and not DFT (135 atoms): 27 s on one shared H100.", "rev-vdW-DF2 relaxation of a slab, 5 runs (120 to 135 atoms): 117 to 592 s each on 16 vCPUs (AMD EPYC).", "rev-vdW-DF2 single point on a slab, with a search for lower electronic states, 3 runs (120 to 135 atoms): 74 to 692 s each on 16 vCPUs (AMD EPYC).", "r²SCAN+rVV10 single point on a slab, with a search for lower electronic states, 2 runs (120 to 135 atoms): 294 to 505 s each on 16 vCPUs (AMD EPYC, Intel Xeon).", "optB88-vdW single point on a slab, with a search for lower electronic states, 2 runs (120 to 135 atoms): 106 to 117 s each on 16 vCPUs (AMD EPYC, Intel Xeon).", "RPBE single point on a slab, with a search for lower electronic states, 2 runs (120 to 135 atoms): 81 to 88 s each on 16 vCPUs (AMD EPYC, Intel Xeon).", "rev-vdW-DF2 force constants of an adsorbate by finite differences in the DFT code, 3 runs (135 atoms): 1,324 to 1,673 s each on 16 vCPUs (AMD EPYC, Intel Xeon)."]}